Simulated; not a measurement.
{"property": "XPS core-level shifts at a defect", "host": "hafnon, HfSiO₄", "formula": "HfSiO4", "space_group": "I4_1/amd", "defect": "La on a site of Hf next to P on a site of Si", "symbol": "La_Hf–P_Si(-2)", "charge": -2, "series": ["Core-level shifts of P in hafnon, HfSiO₄", "Core-level shifts of the host's atoms around a guest on a site of Hf next to P on a site of Si in hafnon, HfSiO₄"], "method": "Every value is calculated by DFT, and not measured, in the plane-wave PAW program VASP 6.6.1. The cell has 180 sites, on a lattice from r²SCAN in our DFT code, with one mean-value k-point, a cutoff of 410 eV and the PAW files Hf_sv_GW, La, O, P_GW and Si_GW. The start is the lowest state of this charge in an earlier search of many sites, shapes and spins, in r²SCAN and HSE06. Its relaxation is in the meta-GGA r²SCAN, as a closed shell. That state's bonds, charges and core levels are used to choose at most three atoms, within 5.5 Å of the defect. On that structure, r²SCAN, the screened hybrid HSE06 and the GGA PBEsol give each one's binding energy as the difference of two total energies (ΔSCF), without and with a whole core hole. Its electron leaves the cell, the valence electrons relax, and the atoms and the other core electrons are held. The hole has no spin, and there is no spin–orbit coupling. Such an energy holds a constant of the PAW file, so only its shift is given, from a reference in the same supercell. Our own code aligns each cell with the perfect one by its far atoms' core levels, and takes out the potential of a charged defect's images, as Kumagai and Oba's point charges (Phys. Rev. B 89, 195205) in the crystal's calculated static permittivity. Bader charges are from critic2, with the smooth valence density summed in the whole density's basins, so they can differ from all-electron ones. The warm-ups start from neutral atoms' density, which in a charged cell draws a harmless warning from VASP's mixer (BRMIX).", "definitions": "A positive shift is to a higher binding energy. It's that between two peaks of one sample, with one Fermi level, in the limit of few defects. A defect that moves the Fermi level also moves all the peaks together, which isn't counted. A charged defect's own potential is counted, with no screening by free carriers or by a nearby defect of the other sign. The initial-state part is from the Kohn–Sham core level in the ground state, and the screening part is the rest, which is negative where the electrons screen the hole better than at the reference. The final state is the one that an SCF with a closed shell reached, and there are no satellites, widths or intensities. Few atoms lie beside a dilute defect, so a shift doesn't show that its peak could be seen. A small v is a vacancy.", "lab_check": "This method missed its lab check, whose mark was a mean miss of 25%. On 36 shifts of a host's atom with one or two known bonds changed, r²SCAN's mean miss was 0.63 eV, or 56% of the measured shifts' mean size (59% in HSE06 and 52% in PBEsol). Of the 34 that were measured at 0.3 eV or more, it gave 33 the right sign and 1 almost no shift, but it gave the smaller shift of Si–H in silicon the wrong sign. All are lines of O, C, Si, Ge or As, so no metal's line was checked, and none was measured at a lone defect in a bulk crystal. They are of the same bond at a surface, at an interface or in a film, where its strain, screening and charge differ. Our shift was too large in 13 of the 14 where our defect was charged (mostly O–H), and too small in 15 of the 22 where it was neutral. On 6 shifts between two forms of a guest, mostly in heavily doped or implanted samples, r²SCAN's mean miss was 2.55 eV (89%), with every sign right. Most of that miss is from two shifts in SiO₂ between forms of opposite charge, which it made about 2.5 times too large.", "known_error": "In our tests in r²SCAN, a cell about twice as large moved 35 shifts at 16 charged defects by a mean 0.02 eV (1.5% of their mean size) and at most 0.08, and 12 shifts at 6 neutral ones by a mean 0.04 eV (6%) and at most 0.15, at a deep defect in silicon. A cutoff of 600 eV with harder PAW files for the light elements moved 20 shifts by a mean 0.01 eV (0.7%). Like atoms' core levels in the perfect cells differ by up to 0.04 eV, and mostly by under 0.01, so a shift of under 0.1 eV means little. Searching 61 defects again, with three times the random moves, found a lower state at 7 of their 183 stable charges (4%).", "notes": ["La's own line isn't given, as charge that falls into its 4f shell splits that line.", "In our tests on a few gas molecules, the frozen core of this PAW file for P made P 2p shifts about 8% larger than all-electron ΔSCF's in PySCF.", "In our tests on a few gas molecules, the frozen core of this PAW file for Si made Si 2p shifts about 10% larger than all-electron ΔSCF's in PySCF with bonds to F or Cl, and about 20% with bonds to O."], "lines": [{"line": "P 2p", "atom": "P1", "which": "the defect's own P", "neighbours_in_r²SCAN": "3 O at 1.57 Å and 1 Si at 2.30 Å", "Bader_charge_in_r²SCAN_e": 2.3, "against": "the line of P_Si(+1) in the same crystal", "shift_eV": {"r²SCAN": -3.18, "HSE06": -3.18, "PBEsol": -2.97}, "agreement_between_methods": "The three methods agree on the sign. They span 0.21 eV, or 7% of their mean size.", "parts_in_r²SCAN_eV": {"initial_state": -2.88, "screening": -0.3}, "alignment_and_images_included_in_r²SCAN_eV": -0.71, "reference_sites_in_r²SCAN": [{"neighbours": "4 O at 1.54 Å", "Bader_charge_e": 3.75}]}, {"line": "O 1s", "atom": "O3", "which": "the O whose bonds the defect changes most, or one of several such, which is on or near a site of its own, 1.5 Å from the nearest part of the defect", "neighbours_in_r²SCAN": "1 P at 1.57 Å, 1 Hf at 2.22 Å and 1 La at 2.34 Å", "Bader_charge_in_r²SCAN_e": -1.47, "against": "the line of O in the perfect crystal", "shift_eV": {"r²SCAN": -0.56, "HSE06": -0.57, "PBEsol": -0.56}, "agreement_between_methods": "The three methods agree on the sign. They span 0.01 eV, or 2% of their mean size.", "parts_in_r²SCAN_eV": {"initial_state": -0.47, "screening": -0.09}, "alignment_and_images_included_in_r²SCAN_eV": -0.44, "reference_sites_in_r²SCAN": [{"neighbours": "1 Si at 1.62 Å and 2 Hf at 2.12 to 2.26 Å", "Bader_charge_e": -1.48}]}, {"line": "Si 2p", "atom": "Si7", "which": "the Si whose bonds the defect changes most, or one of several such, which is on or near a site of its own, 2.3 Å from the nearest part of the defect", "neighbours_in_r²SCAN": "4 O at 1.67 to 1.71 Å and 1 P at 2.30 Å", "Bader_charge_in_r²SCAN_e": 3.13, "against": "the line of Si in the perfect crystal", "shift_eV": {"r²SCAN": -0.82, "HSE06": -0.79, "PBEsol": -0.79}, "agreement_between_methods": "The three methods agree on the sign. They span 0.03 eV, or 4% of their mean size.", "parts_in_r²SCAN_eV": {"initial_state": -0.48, "screening": -0.34}, "alignment_and_images_included_in_r²SCAN_eV": -0.41, "reference_sites_in_r²SCAN": [{"neighbours": "4 O at 1.62 Å", "Bader_charge_e": 3.19}]}], "structure_in_r²SCAN": {"shape": "One P lies between the sites, with 3 O at 1.57 Å and 1 Si at 2.30 Å. One La lies on an 8-fold site of Hf, with 8 O at 2.31 to 2.47 Å. A 4-fold site of Si is empty, 1.12 Å from the P and 3.59 Å from the La. Those two atoms are 3.70 Å apart.", "largest_force_eV_per_Å": 0.03, "triplet_above_the_closed_shell_at_this_structure_and_k_point_eV": 4.37, "nearest_and_most_shifted_atoms": {"columns": "atom, x, y and z (Å from the defect's middle), Bader charge (e), and initial-state shift (eV; Hf 4f, O 1s, P 2p and Si 2p) from its own site in the perfect crystal, or for one of the defect's own atoms from its reference", "rows": ["P1 -0.675 -1.187 -0.176 +2.30 -2.88", "La2 0.346 2.225 0.832 +2.22 –", "O3 0.227 -0.089 0.483 -1.47 -0.47", "O4 -0.892 -1.086 -1.725 -1.47 +0.11", "O5 0.185 -2.395 0.353 -1.46 -0.23", "O6 1.605 -1.026 -1.893 -1.21 -2.27", "Si7 -2.761 -1.070 0.778 +3.13 -0.48", "O8 2.621 2.257 1.204 -1.50 -0.94", "O9 0.325 4.508 0.464 -1.49 -0.90", "O10 -1.946 2.178 1.212 -1.50 -0.94", "O11 1.630 2.261 -1.258 -1.50 -0.82", "O12 -0.964 2.231 -1.249 -1.50 -0.80", "O13 0.351 0.962 2.954 -1.50 -0.65", "O14 0.325 3.541 2.922 -1.50 -0.72", "O15 -1.745 -1.042 2.128 -1.44 -0.60", "O16 -3.154 -2.311 -0.272 -1.46 -0.76", "Hf17 0.447 -1.044 -3.531 +2.72 -0.99", "Hf18 3.519 -1.029 -2.176 +2.68 -1.17", "O19 -4.079 -1.036 1.874 -1.45 -0.93"]}, "references": {"P_Si(+1)": "One P lies on a 4-fold site of Si, with 4 O at 1.54 Å."}, "primitive_cell_Å": ["3.2906 3.2906 2.9854", "-3.2906 -3.2906 2.9854", "3.2906 -3.2906 -2.9854"], "supercell_matrix": [[3, 1, 1], [-1, 0, 2], [-2, -3, -2]], "nearest_image_Å": 13.7}, "run_times": ["r²SCAN relaxation in VASP, with core levels and a triplet's single point, 2 runs (180 atoms): 1,352 to 1,630 s each on 16 vCPUs (AMD EPYC, Intel Xeon).", "r²SCAN relaxation of the perfect cell in VASP, with core levels (180 atoms): 632 s on 16 vCPUs (AMD EPYC).", "r²SCAN single point in VASP, and its Bader charges in critic2, 3 runs (180 atoms): 310 to 555 s each on 16 vCPUs (AMD EPYC, Intel Xeon).", "r²SCAN single points without a core hole and with each, in VASP, from a semilocal warm-up, 4 runs (180 atoms): 942 to 2,215 s each on 16 vCPUs (AMD EPYC, Intel Xeon).", "HSE06 single point without a core hole, in VASP, from a semilocal warm-up, 3 runs (180 atoms): 2,347 to 2,858 s each on 16 vCPUs (AMD EPYC, Intel Xeon).", "HSE06 single point with a core hole, in VASP, from a semilocal warm-up, 6 runs (180 atoms): 2,060 to 3,765 s each on 16 vCPUs (AMD EPYC).", "PBEsol single points without a core hole and with each, in VASP, from a semilocal warm-up, 4 runs (180 atoms): 428 to 1,419 s each on 16 vCPUs (AMD EPYC).", "PBEsol single point without a core hole, in VASP, from a semilocal warm-up (180 atoms): 259 s on 16 vCPUs (AMD EPYC)."]}